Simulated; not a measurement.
{"formula": "SrZn2", "space_group": "P6_3/mmc", "property": "Bader charges", "method": {"name": "r²SCAN, with Bader's analysis of the density", "program": "our DFT code", "known_error": "In our tests on over 100 crystals, our DFT code's and VASP's mean charges of an element differed by 0.01 e in the median, and by about 0.3 e at most, in perchlorates, where our DFT code's match a calculation with all the electrons."}, "notes": ["A Bader charge is not an oxidation state: in a salt it's usually smaller, and in an alloy it also counts how the atoms share the space.", "Our own script averages the atoms' charges, and gives any maximum of the density on a bond between two like atoms of a non-metal or metalloid to those atoms.", "Electrons between the atoms, as in an electride, count as an atom's unless the density has a maximum there."], "values": {"mean_charges_e": {"Sr": 1.23, "Zn": -0.62}, "mean_basin_volumes_Å3": {"Sr": 20.2, "Zn": 23.3}}, "structure": {"cell": {"a": 5.877, "c": 8.92}, "sites": [["Sr", "4f", "1/3", "2/3", 0.0512], ["Zn", "2a", 0, 0, 0], ["Zn", "6h", 0.8471, 0.6942, 0.25]], "relaxed_in": "r²SCAN", "starting_structure": "a calculated one from the Open Quantum Materials Database"}, "ground_state": {"method": "r²SCAN", "program": "our DFT code", "energy_above_hull_meV_per_atom": 48, "magnetic_order": "none"}, "notes_on_the_results": {"notes": ["The remaining notes are on the crystal's structure and ground state.", "The crystal lies 48 meV per atom above another structure of this formula, a measured one (COD 2310343) in space group Imma."]}, "run_times": {"this_property": ["Our DFT code, r²SCAN single point with Bader charges (12 atoms, 486 k-points): 31 s on 4 vCPUs (AMD EPYC)."]}}